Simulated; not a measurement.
{"material": "amorphous SiO₂/largely crystalline HfO₂ with an oxide layer of 75% Be and 25% Ga", "family": "dipole layers between amorphous silica and largely crystalline hafnia", "design": {"dopant": "Ga", "codopant": "Be", "share": 75}, "added_cations_1e14_per_cm2": {"Be": 5.44, "Ga": 1.81}, "method": "Learned potentials made this structure. NEP89 quenched the two films, and PET-MAD relaxed them, and then, with every mass set to 25 u, melted the middle of the stack at 5000 K, held it at 3200 K for 4.5 ps, cooled it to 1400 K in 9 ps and then to 100 K, and relaxed it. r²SCAN at 500 eV (PAW, Γ point, dipole correction) then relaxed it for up to 12 steps, towards 0.12 eV/Å. Atoms tagged 0 stayed where the potentials put them, and those tagged 2 moved as one body. The undoped stacks' and crystalline oxides' values were calculated beforehand in the DFT code, with the same PAW files. A threshold shift is the vacuum step of a blank, which is the same stack with a layer of HfO₂, less this stack's.", "check_against_measurements": "This method missed its check: for six elements, differences between mean shifts were 0.32 V off, where 0.25 was allowed and predicting no change gives 0.44. That supports a large change's direction, and not its size. The other quantities are unchecked. No measured shift was compared for Be. No measured shift was compared for Ga.", "limits": "There is no silicon channel, gate metal or fixed charge, and the layer was put at the interface by hand. The potentials have no explicit long-range electrostatics. PET-MAD's energies favour large dipoles more than r²SCAN's do, so it probably exaggerates differences between layers. The slab's free faces can set its gap. The melt's height is fixed by an assumed volume for each oxide, which the added thickness mostly repeats.", "note": "This is one small glass. Its step scatters from glass to glass by 0.6 to 1.2 V, depending on the layer, so only the mean of many is a prediction. A state's shares are as the DFT code divides it among the atoms, and another division would give other shares.", "zero_of_the_shifts": "The blank only adds HfO₂ to HfO₂, which should shift nothing, yet its vacuum step lies 0.26 ± 0.05 V from that of the stack with no layer, for an unknown cause. So the zero of these shifts is unsure by about that much, and those from the blank were mostly more negative than the measured ones.", "threshold_shift_of_all_cells_V": {"mean": 0.144, "standard_error": 0.078, "cells": 127, "mean_from_the_stack_with_no_layer": 0.412}, "r2SCAN": {"vacuum_step_hafnia_less_silica_eV": -2.499, "slab_gap_eV": 3.427, "highest_filled_state_shares": {"O": 0.94, "Si": 0.03, "Hf": 0.01, "Be": 0.02, "Ga": 0.0}, "lowest_empty_state_shares": {"O": 0.4, "Si": 0.0, "Hf": 0.57, "Be": 0.0, "Ga": 0.02}, "threshold_shift_V": 1.703, "largest_force_left_eV_per_angstrom": 0.149, "dopants": {"Be": {"effective_coordination_number": 3.2, "oxygen_bond_angstrom": 1.598, "share_of_its_oxygens_on_Si": 0.2, "share_of_its_oxygens_on_Hf": 0.67}, "Ga": {"effective_coordination_number": 3.81, "oxygen_bond_angstrom": 1.858, "share_of_its_oxygens_on_Si": 0.29, "share_of_its_oxygens_on_Hf": 0.29}}, "Si_O_Si_bridges": 44, "oxygens_on_one_Si": 8, "O_O_bonds": 0}, "structure_from_the_learned_potentials": {"cell_angstrom": [10.5, 10.5, 28.0], "elements": "O Si O O Si O O O Si O O O Si Si O O Si O O Si Si Si O O O O O O O Si Si O O Si O Si Si O Si O O O O O O O Si O O Si O Si O Si O Si O O O Si O O O Si O O Si Si O O O O O O Hf O O Hf O Hf O Hf O O Hf O O O O O O Hf O O Hf Hf O O Hf O Hf O O O O O O Hf Hf Hf O Hf O Hf Hf O Hf O O O O Hf O O O Hf Hf O O Hf O O O Hf O O Hf O O O Hf O O O O O O Be O Be O Ga O Be Be O O Be Ga O Be", "tags": "11101001111001111000000001101101110011010000100011111010011010010000101122212222121121212211212111112211211111222112112211221221122212111222122111111111111111111", "positions_angstrom": [[0.753, 9.336, 12.015], [10.283, 0.058, 11.536], [5.986, 6.188, 9.306], [5.727, 4.44, 7.521], [5.066, 8.867, 11.398], [9.86, 3.636, 6.121], [4.069, 10.345, 7.86], [7.838, 7.73, 10.9], [0.518, 4.305, 14.298], [6.925, 3.933, 9.942], [5.715, 7.782, 12.42], [3.89, 1.062, 5.517], [5.192, 7.603, 6.305], [6.236, 1.091, 10.906], [9.155, 4.178, 11.335], [3.258, 5.75, 9.34], [1.685, 6.168, 9.453], [2.062, 2.992, 5.87], [9.553, 6.292, 6.279], [6.739, 4.906, 8.678], [4.602, 10.347, 6.314], [10.162, 10.208, 6.747], [0.714, 2.523, 8.057], [4.682, 3.587, 5.433], [3.867, 2.398, 7.776], [9.777, 3.229, 14.411], [2.653, 1.583, 12.812], [0.279, 1.008, 5.95], [8.995, 2.457, 9.273], [8.484, 8.66, 9.679], [3.622, 2.554, 6.156], [0.859, 4.978, 10.17], [5.079, 1.619, 11.935], [7.359, 7.474, 12.482], [6.201, 0.14, 6.482], [4.479, 6.776, 9.149], [1.145, 7.764, 11.9], [0.458, 1.176, 10.506], [4.22, 1.172, 8.802], [3.264, 1.075, 10.125], [7.399, 4.626, 5.545], [4.439, 8.884, 5.607], [8.222, 4.952, 7.992], [5.248, 6.187, 5.51], [5.728, 1.385, 9.379], [1.017, 6.368, 7.986], [5.783, 4.693, 5.928], [9.318, 7.638, 8.615], [1.663, 7.516, 10.353], [10.49, 5.099, 11.53], [3.873, 9.806, 12.029], [3.612, 0.907, 11.722], [1.86, 3.747, 14.969], [8.778, 4.847, 6.445], [6.246, 9.967, 11.06], [7.301, 9.563, 6.985], [8.658, 9.953, 6.206], [3.216, 1.237, 15.593], [2.191, 7.411, 13.047], [10.303, 7.266, 7.37], [7.57, 1.892, 11.326], [10.142, 0.188, 8.301], [4.367, 7.405, 7.675], [8.217, 3.147, 10.503], [7.586, 9.566, 8.587], [0.325, 8.695, 6.717], [10.347, 1.604, 9.068], [0.586, 2.57, 6.442], [0.861, 4.452, 12.724], [6.732, 8.081, 6.582], [9.199, 9.794, 10.584], [4.456, 8.056, 10.154], [8.656, 9.318, 20.553], [5.156, 6.596, 20.752], [1.657, 8.07, 22.138], [3.721, 7.758, 18.313], [3.398, 1.674, 22.561], [10.403, 0.233, 21.031], [5.15, 4.066, 20.555], [10.403, 5.482, 21.038], [10.33, 5.666, 14.928], [5.159, 8.069, 22.142], [3.382, 4.901, 18.845], [6.816, 6.416, 15.464], [6.904, 0.232, 21.039], [9.108, 8.132, 16.467], [6.902, 1.671, 22.567], [8.766, 5.284, 16.822], [10.406, 9.365, 22.505], [1.654, 6.595, 20.75], [6.706, 0.146, 18.83], [8.568, 4.215, 18.439], [1.653, 1.346, 20.746], [3.486, 10.272, 18.866], [8.65, 2.818, 22.143], [0.138, 1.141, 17.097], [3.738, 6.501, 15.087], [4.773, 4.912, 16.686], [6.691, 1.203, 17.04], [7.105, 3.476, 15.1], [1.651, 2.818, 22.139], [6.91, 9.365, 22.515], [4.78, 2.112, 17.609], [8.606, 0.349, 16.953], [3.406, 6.926, 22.561], [7.143, 2.869, 17.981], [1.672, 7.615, 16.814], [5.28, 3.978, 18.361], [8.174, 5.042, 14.757], [1.819, 8.994, 18.391], [10.403, 1.671, 22.563], [3.404, 5.482, 21.036], [8.655, 6.596, 20.751], [10.416, 6.557, 17.018], [1.422, 3.876, 18.506], [8.653, 1.349, 20.749], [3.213, 6.266, 17.036], [3.114, 9.317, 14.803], [3.408, 9.368, 22.513], [10.408, 6.923, 22.566], [10.409, 7.961, 18.612], [8.803, 9.178, 18.354], [5.162, 9.316, 20.557], [5.154, 1.345, 20.753], [6.819, 5.202, 18.955], [8.657, 8.069, 22.139], [6.904, 5.481, 21.04], [10.352, 5.308, 18.921], [7.028, 8.181, 18.071], [3.404, 0.232, 21.036], [6.894, 4.114, 22.516], [1.66, 9.317, 20.552], [10.105, 2.87, 18.06], [5.15, 2.82, 22.141], [2.014, 2.173, 17.708], [10.451, 0.022, 18.868], [5.238, 9.101, 18.495], [8.645, 4.068, 20.558], [6.908, 6.922, 22.567], [1.651, 4.067, 20.556], [7.283, 8.215, 15.671], [10.396, 4.114, 22.512], [3.399, 4.117, 22.513], [9.791, 0.889, 12.796], [5.872, 1.238, 15.063], [0.58, 0.991, 15.124], [10.356, 6.689, 11.919], [4.558, 5.094, 15.105], [1.522, 5.159, 17.033], [1.956, 0.037, 15.366], [5.654, 9.628, 16.441], [3.059, 2.65, 14.225], [1.551, 10.178, 16.873], [5.861, 2.79, 14.639], [10.168, 1.671, 14.012], [7.748, 8.48, 13.758], [7.738, 5.98, 13.01], [3.356, 1.724, 17.117], [4.52, 10.433, 15.126], [4.598, 3.672, 14.352], [3.018, 7.745, 14.253]]}, "structure_after_r2SCAN": {"cell_angstrom": [10.5, 10.5, 28.0], "elements": "O Si O O Si O O O Si O O O Si Si O O Si O O Si Si Si O O O O O O O Si Si O O Si O Si Si O Si O O O O O O O Si O O Si O Si O Si O Si O O O Si O O O Si O O Si Si O O O O O O Hf O O Hf O Hf O Hf O O Hf O O O O O O Hf O O Hf Hf O O Hf O Hf O O O O O O Hf Hf Hf O Hf O Hf Hf O Hf O O O O Hf O O O Hf Hf O O Hf O O O Hf O O Hf O O O Hf O O O O O O Be O Be O Ga O Be Be O O Be Ga O Be", "tags": "11101001111001111000000001101101110011010000100011111010011010010000101122212222121121212211212111112211211111222112112211221221122212111222122111111111111111111", "positions_angstrom": [[0.735, 9.264, 11.999], [10.26, -0.032, 11.463], [5.983, 6.187, 9.323], [5.727, 4.44, 7.521], [5.001, 8.834, 11.371], [9.86, 3.636, 6.121], [4.069, 10.345, 7.86], [7.74, 7.698, 10.838], [0.363, 4.142, 14.132], [6.891, 3.9, 9.915], [5.566, 7.632, 12.294], [3.89, 1.062, 5.517], [5.192, 7.603, 6.305], [6.194, 1.063, 10.934], [9.134, 4.105, 11.269], [3.27, 5.737, 9.356], [1.694, 6.139, 9.422], [2.062, 2.992, 5.87], [9.553, 6.292, 6.279], [6.739, 4.906, 8.678], [4.602, 10.347, 6.314], [10.162, 10.208, 6.747], [0.714, 2.523, 8.057], [4.682, 3.587, 5.433], [3.867, 2.398, 7.776], [9.639, 3.055, 14.174], [2.525, 1.476, 12.753], [0.279, 1.008, 5.95], [8.962, 2.402, 9.252], [8.447, 8.61, 9.64], [3.622, 2.554, 6.156], [0.867, 4.926, 10.099], [5.032, 1.593, 11.984], [7.195, 7.27, 12.341], [6.201, 0.14, 6.482], [4.479, 6.776, 9.149], [1.044, 7.678, 11.81], [0.46, 1.126, 10.493], [4.22, 1.172, 8.802], [3.269, 1.002, 10.124], [7.399, 4.626, 5.545], [4.439, 8.884, 5.607], [8.222, 4.952, 7.992], [5.248, 6.187, 5.51], [5.708, 1.379, 9.413], [1.017, 6.368, 7.986], [5.783, 4.693, 5.928], [9.318, 7.638, 8.615], [1.6, 7.501, 10.284], [10.455, 5.04, 11.422], [3.867, 9.777, 12.131], [3.563, 0.867, 11.718], [1.683, 3.614, 14.873], [8.778, 4.847, 6.445], [6.185, 9.94, 11.09], [7.301, 9.563, 6.985], [8.658, 9.953, 6.206], [2.816, 0.894, 15.428], [2.055, 7.146, 12.906], [10.303, 7.266, 7.37], [7.52, 1.869, 11.319], [10.142, 0.188, 8.301], [4.367, 7.405, 7.675], [8.168, 3.091, 10.464], [7.586, 9.566, 8.587], [0.325, 8.695, 6.717], [10.347, 1.604, 9.068], [0.586, 2.57, 6.442], [0.81, 4.365, 12.608], [6.732, 8.081, 6.582], [9.205, 9.692, 10.531], [4.384, 8.109, 10.088], [8.119, 8.747, 20.268], [4.62, 6.024, 20.467], [1.12, 7.498, 21.853], [3.186, 7.249, 18.067], [2.862, 1.102, 22.277], [9.866, -0.338, 20.747], [4.613, 3.495, 20.271], [9.866, 4.911, 20.754], [10.05, 5.455, 14.701], [4.622, 7.498, 21.858], [2.864, 4.358, 18.582], [6.185, 5.737, 15.011], [6.368, -0.34, 20.754], [8.459, 7.571, 16.274], [6.365, 1.1, 22.282], [8.299, 4.773, 16.435], [9.87, 8.793, 22.22], [1.118, 6.024, 20.465], [6.238, -0.42, 18.56], [8.056, 3.749, 18.091], [1.116, 0.774, 20.461], [2.953, 9.796, 18.568], [8.114, 2.247, 21.858], [-0.378, 0.66, 16.877], [3.55, 6.329, 15.004], [4.39, 4.532, 16.541], [6.208, 0.675, 16.737], [6.982, 2.972, 14.264], [1.114, 2.246, 21.854], [6.373, 8.794, 22.23], [4.319, 1.547, 17.461], [8.121, -0.147, 16.707], [2.869, 6.354, 22.277], [6.663, 2.442, 17.449], [1.18, 7.148, 16.526], [4.773, 3.439, 18.105], [7.925, 4.591, 14.317], [1.278, 8.487, 18.093], [9.866, 1.099, 22.278], [2.867, 4.911, 20.752], [8.118, 6.024, 20.466], [9.915, 6.109, 16.75], [0.901, 3.38, 18.236], [8.116, 0.777, 20.465], [2.731, 5.764, 16.755], [2.661, 9.022, 14.638], [2.872, 8.796, 22.228], [9.871, 6.352, 22.281], [9.886, 7.491, 18.329], [8.233, 8.679, 18.064], [4.625, 8.745, 20.272], [4.618, 0.773, 20.468], [6.322, 4.654, 18.694], [8.12, 7.498, 21.855], [6.367, 4.909, 20.755], [9.784, 4.816, 18.653], [6.413, 7.629, 17.751], [2.867, -0.34, 20.751], [6.357, 3.542, 22.232], [1.124, 8.745, 20.267], [9.587, 2.388, 17.789], [4.614, 2.248, 21.856], [1.529, 1.669, 17.537], [9.916, -0.509, 18.614], [4.669, 8.623, 18.188], [8.108, 3.497, 20.274], [6.371, 6.35, 22.282], [1.114, 3.495, 20.271], [6.625, 7.572, 15.486], [9.859, 3.542, 22.228], [2.862, 3.545, 22.229], [9.598, 0.75, 12.653], [5.473, 0.886, 14.788], [0.207, 0.734, 14.976], [10.241, 6.623, 11.785], [4.691, 4.961, 14.98], [0.984, 4.73, 16.856], [1.556, -0.275, 15.176], [5.161, 9.191, 16.124], [2.898, 2.485, 14.222], [1.044, 9.722, 16.615], [5.614, 2.398, 14.098], [9.926, 1.508, 13.866], [7.461, 8.081, 13.775], [7.549, 5.734, 12.7], [2.881, 1.16, 16.999], [4.091, 10.123, 14.756], [4.452, 3.448, 14.216], [2.743, 7.481, 14.174]]}, "run_times": ["melt and quench of 2 cells with the learned potential PET-MAD, 64 runs (161 atoms): 1,880 to 5,848 s each on 4 vCPUs (AMD EPYC, Intel Xeon).", "r²SCAN relaxation, 127 runs (161 atoms): 128 to 845 s each on 16 vCPUs (AMD EPYC, Intel Xeon).", "HSE06 single point, 4 runs (161 atoms): 317 to 617 s each on 16 vCPUs (AMD EPYC)."]}